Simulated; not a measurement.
{"formula": "GaAl4Sb5", "space_group": "Imm2", "property": "point defect", "of": {"defect": "Ga on Al's site", "site": ["Al", "4d", 0, 0.4004, 0.0001]}, "method": {"name": "r²SCAN+rVV10 supercell at one k-point, searched from several starting structures in PBEsol, corrected for its size, and set against HSE06's band edges", "program": "VASP 6.6.1, with our DFT code for the band edges and the permittivity, and pydefect 0.10.1 for the correction", "known_error": "This sort of defect wasn't checked systematically, but donors' levels deeper than 0.1 eV were 0.4 eV from measured ones on average, and anion vacancies' 0.6 eV; formation energies were 0.5 eV off for Schottky and Frenkel pairs, nearly all in halides, and a like calculation of neutral oxygen vacancies was 0.8 eV off."}, "notes": ["Charges from +2 to −2 were calculated, in a supercell of 50 atoms whose images lie 10.7 Å apart. There, at one mean-value k-point, away from Γ, VASP relaxed 14 defect structures with PBEsol, and then, with r²SCAN+rVV10, the best at each charge that the defect held. A relaxation stops, often at its first step in the second functional, once it is predicted to gain under 4 meV more in the first or 8 meV in the second, and that gain is counted. One that runs out of steps may have up to 50 meV left. The size correction (after Kumagai and Oba) uses a static permittivity of 12.2 to 12.3 by axis. Of two sites it is on the one that is lowest at a charge of 0, by 0.01 eV in PBEsol. Its other charges were started only there, and on another site its levels may differ.", "An electron that might trap itself beside it wasn't sought. Only the nearest neighbours are listed, so longer bonds may be left out.", "The remaining notes are on the crystal's structure and ground state.", "The gap in r²SCAN+rVV10 is typically 20 to 30% too narrow, by our tests.", "With spin–orbit coupling a gap in r²SCAN+rVV10 is usually too narrow, so it needn't be nearer the real one than the gap without."], "values": {"host_band_gap_eV": 1.6, "stable_charges": [0], "transition_levels": [], "formation_energy_with_fermi_level_at_valence_band_top_eV": {"0": 0.0}, "formation_energy_with_fermi_level_in_mid_gap_eV": 0.0, "growth_for_these_energies": {"favours_the_defect": "most", "chemical_potentials_from_elements_at_0_K_eV": {"Ga": 0.0, "Al": -0.06}, "in_equilibrium_with": ["solid GaSb from the Materials Project"]}}, "structure": {"cell": {"a": 4.35, "b": 21.729, "c": 6.142}, "sites": [["Ga", "2a", 0, 0, 0], ["Al", "4d", 0, 0.1996, 0.0005], ["Al", "4d", 0, 0.4004, 0.0001], ["Sb", "2b", 0, 0.5, 0.7476], ["Sb", "4d", 0, 0.0994, 0.7503], ["Sb", "4d", 0, 0.2999, 0.7506]], "relaxed_in": "r²SCAN+rVV10", "starting_structure": "a calculated one from the Materials Project"}, "ground_state": {"method": "r²SCAN+rVV10", "program": "our DFT code", "energy_above_hull_meV_per_atom": 1, "magnetic_order": "none"}, "notes_on_the_results": {"notes": ["Aligned by the mean electrostatic potential, HSE06's valence-band top lies 0.19 eV below r²SCAN+rVV10's, and its conduction-band bottom 0.15 eV above r²SCAN+rVV10's, whose gap is 1.26 eV with the supercell's settings. These values leave out spin–orbit coupling, which narrows the ground state's gap by 0.22 eV. Unless it is said below, a deep level stays put while those edges move, so its depth changes by that edge's shift.", "The defect is neutral at every Fermi level, with no level in the gap.", "At a charge of 0, it has 4 Sb at 2.65 Å, where Al had 4 Sb at 2.66 Å.", "These energies put the crystal 1 meV per atom above its competing phases of other formulas, which is within the functional's error, so it is taken as level with them, which narrows the chemical potentials' range or fixes them."]}, "run_times": {"this_property": ["Our DFT code, r²SCAN single point, 2 runs (10 atoms): 7 s (36 k-points) and 18 s (200 k-points) on 4 vCPUs (Intel Xeon).", "Our DFT code, r²SCAN single point with band energies, 4 runs (10 atoms): from 9 s (36 k-points, bands at 10 k-points) to 20 s (36 k-points, bands at 62 k-points) on 4 vCPUs, summing to 60 s.", "Our DFT code, HSE06 single point with band energies (10 atoms, 64 k-points, bands at 3 k-points): 2.0 min on 16 vCPUs (AMD EPYC).", "Our DFT code, r²SCAN DFPT Γ-point phonons, permittivity and Born charges with their ground state (10 atoms, 64 k-points, 432-point k-mesh for the density and further k-points of its own for the field's response): 2.0 min on 16 vCPUs (AMD EPYC).", "pydefect, finite-size charge corrections, 12 runs: 2 to 3 s each on 4 vCPUs, summing to 25 s.", "Its runs, timed or not, include those on the perfect crystal, and any on an element, but not those behind its hull of competing phases."]}}